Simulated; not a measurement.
{"property": "binding of a point defect to a dislocation", "host": "Si", "host_structure": "diamond-cubic", "dislocation": "30° Shockley partial", "burgers_vector": "1/6⟨112⟩, 2.22 Å long", "line": "⟨110⟩", "glide_plane": "{111}", "form": "glide set, with its core atoms paired along the line", "defect": "Cu in place of Si", "series": ["Substitutes for Si, and its vacancy, at the 30° Shockley partial in Si, by defect", "Cu in place of Si at the dislocations of Si, by dislocation", "Substitutional Cu at the 30° Shockley partial in diamond-cubic elements, by host"], "definition": "The defect's energy in the perfect crystal less that at its best place found at the core, each over the same cell without it, so that a positive value means attraction. The defect is defined by the atoms added and removed, and may take any shape. The main value has the Fermi level at the middle of each method's own gap, and on each side the charge that HSE06 makes stable there, among those found. The cores' own bands keep their filling.", "cell": "A periodic cell of 576 atoms, 15.4 Å long along the line, has two straight dislocations of opposite sign, joined by a ribbon of intrinsic stacking fault. Each lies 18 Å from the nearest other, and the cell was strained to cancel its mean stress, except along the line. One dislocation takes the defect.", "method": "Plane-wave PAW DFT in our DFT code, at 0 K, with no vibrations or spin–orbit coupling. Every run has a cutoff of 330 eV (the middle of its fade, and below the program's default for many elements) and Gaussian smearing of 0.01 eV. r²SCAN relaxed the structures, at its own lattice. The values in HSE06 and a dielectric-dependent r²SCAN hybrid (8.5% exact exchange, which is 1/ε∞ in r²SCAN) are single points on those. Each supercell's energy follows our DFT code's search for lower electronic states, magnetic ones included. The reference is a perfect supercell of 576 atoms with the same length along the line. Forces are under 0.02 eV/Å, at the k-point (¼, ¼, ¼). Charged cells have Kumagai and Oba's correction, with r²SCAN's static permittivity (a mean of 11.7), and the two cells are aligned by the potential at the atoms farthest from the cores. A charge counts only where our own test finds its carriers bound to the defect, and not spread through the cell or along a core. A carrier that only a hybrid's own relaxation would trap is missed.", "search": "At the core the learned potential PET-MAD made 79 relaxations, from unlike sites and from random leaps. At each charge of the main search another learned potential relaxed 59 starts. DFT relaxed 14 structures: the lowest of those and some sites picked for their strain or bonding, and at other charges its own lowest and some with a bond opened. The perfect crystal was searched likewise, with 8 in DFT.", "known_errors": "This kind of calculation missed its small check against measurements. In Si, r²SCAN binds neutral O 44% and neutral B 90% more strongly than measured, and neutral Au 53% more weakly, though measurements average over sites. A weaker check of sites, mostly against images of nitride alloys, passed with 9 of 10: in eight cases in GaN, AlN and diamond (four from one experiment) r²SCAN puts the solute on the observed side of the core, as its size alone would, and in GaN it picks the dislocation that gathers more Al, but not the one that gathers more Mg. Binding energies in other hosts, and the charge levels, are unchecked. In 15 repeats, a cell with 1.8 times the atoms changed r²SCAN's binding by 0.025 eV (3%) on average, and by up to 0.08 eV (20%) for a charged dopant in GaAs. In 5, a longer line changed it by 0.016 eV (1%) on average. In 29 random cases, two searches from different seeds, one twice as wide and neither with exchanges of atoms, gave main values within 0.05 eV in 25. For a vacancy and an interstitial in SiC they differed by 0.6 and 0.7 eV (19 and 66%). In 6 cases the energy at some charge differed by over 0.1 eV, so the other charges and the levels are less sure. On 67 bindings in 14 semiconductors, r²SCAN in VASP differed by 0.024 eV (2%) on average, and at most by 0.18 eV (43%), for Cu in InP. That leaves out five in which VASP ended in another spin state, and those in which it gave no value. In 58 tests of r²SCAN, PBEsol and RPBE on small cells, these settings gave forces within 0.5% of those at 600 eV with the default cores.", "charge": {"at_the_core": -1, "in_the_perfect_crystal": -1}, "binding_energy_eV": {"r²SCAN": 1.32, "HSE06": 1.47, "dielectric-dependent r²SCAN hybrid": 1.4}, "agreement": "All find attraction. They span 0.15 eV, or 11% of their mean size.", "by_charge": {"+3": {"r²SCAN at the core": "leaves holes in a band", "r²SCAN in the perfect crystal": "leaves holes in a band"}, "+1": {"r²SCAN at the core": "4 Si at 2.32–2.34 Å, 0.0 μB, but not stable while the clean core is neutral, so the core itself may hold these carriers", "r²SCAN in the perfect crystal": "4 Si at 2.31–2.32 Å, 0.0 μB"}, "0": {"r²SCAN at the core": "4 Si at 2.32–2.34 Å, 1.0 μB", "r²SCAN in the perfect crystal": "4 Si at 2.30–2.31 Å, 1.0 μB", "binding_eV": {"r²SCAN": 1.22, "HSE06": 1.4}}, "−1": {"r²SCAN at the core": "4 Si at 2.30–2.32 Å, 0.0 μB", "r²SCAN in the perfect crystal": "4 Si at 2.28 Å, 0.0 μB", "binding_eV": {"r²SCAN": 1.32, "HSE06": 1.47}}, "−2": {"r²SCAN at the core": "not calculated", "r²SCAN in the perfect crystal": "4 Si at 2.26–2.27 Å, 1.0 μB"}, "−3": {"r²SCAN at the core": "not calculated", "r²SCAN in the perfect crystal": "4 Si at 2.24 Å, 0.0 μB, and metastable, as freeing carriers to a band gains 0.31 eV"}}, "charge_levels": {"about": "Transitions between the charges that count, in eV above the perfect crystal's valence edge, so with no shallow, hydrogen-like ones. HSE06 has only the charges that r²SCAN makes stable in or near its gap, at the core or in the crystal. The core's are given only within the window in which the clean core stays neutral, as judged by the clean array's bands and by opening a bond to trap two carriers.", "r²SCAN": {"crystal's_gap": 0.77, "in_the_perfect_crystal": {"+1/0": 0.09, "0/−1": 0.3, "−1/−2": 0.74}, "window": [0.14, 0.73], "at_the_core": {"0/−1": 0.2}, "binding_eV_with_the_Fermi_level_at_the_window's_ends": [1.22, 1.32]}, "HSE06": {"crystal's_gap": 1.15, "in_the_perfect_crystal": {"+1/0": 0.17, "0/−1": 0.45, "−1/−2": 0.97}, "window": [0.16, 1.11], "at_the_core": {"0/−1": 0.38}, "binding_eV_with_the_Fermi_level_at_the_window's_ends": [1.39, 1.32]}}, "by_place": {"about": "r²SCAN's binding at each unlike place that it relaxed, with the charge −1 there and in the perfect crystal.", "columns": ["x from the core's middle (Å)", "y", "the clean site's volume (% over the crystal's)", "nearest atoms", "binding (eV)"], "rows": [[2.0, -0.2, 8.2, "4 Si at 2.30–2.32 Å", 1.32], [-1.9, -0.1, 8.3, "4 Si at 2.30–2.32 Å", 1.17], [-0.1, 0.8, 1.1, "4 Si at 2.27–2.36 Å", 0.8], [0.3, 0.8, 1.9, "5 Si at 2.26–2.81 Å", 0.77], [-1.1, 3.7, -5.0, "4 Si at 2.26–2.27 Å", 0.29], [-9.5, -8.8, 0.1, "4 Si at 2.28–2.29 Å", 0.03, "between the dislocations"]]}, "structures_in_r²SCAN": {"about": "Of the main states. Atoms are given in Å from the guest, with z along the line, and at the core y normal to {111}. The crystal's nearest neighbours are 2.36 Å apart. A Löwdin charge depends on its basis, and suits only a comparison of the two places.", "clean_core": {"period_ang": 7.7, "in_7.70_ang_of_line": {"rings_of_3_4_5_or_7_atoms": {"5": 3}, "atoms_without_their_four_usual_neighbours": {}}, "shortest_and_longest_bonds_ang": {"Si–Si": [2.31, 2.46]}, "least_and_greatest_bond_angle_deg": [90, 126]}, "at_the_core": {"ang_from_the_core's_middle": 2.0, "side": "level with its middle", "clean_site's_Voronoi_volume_percent_over_the_crystal's": 8.2, "clean_site's_neighbours": {"Si": 4}, "electron's_potential_energy_at_the_clean_site_over_the_far_atoms'_eV": -0.14, "nearest_atoms": "4 Si at 2.30–2.32 Å", "ang_off_its_site": 0.05, "host_atoms_that_moved_over_0.3_bonds": 0, "Lowdin_charge_e": 0.77, "moment_added_to_the_cell_muB": 0.0, "charge_correction_eV": 0.06, "atoms": ["Cu 0.00 0.00 0.00", "Si -0.36 -2.17 -0.65", "Si 1.19 0.68 -1.86", "Si 1.17 0.94 1.76", "Si -1.84 0.87 1.11", "Si 0.84 -3.01 1.30", "Si -1.88 3.15 0.38", "Si 0.16 0.06 3.71", "Si 3.33 0.05 1.67", "Si 1.34 3.09 -1.81", "Si 0.20 -0.01 -3.93", "Si -0.21 -2.27 3.29", "Si 3.38 0.00 -2.14", "Si 0.29 3.99 0.13", "Si -3.96 0.02 0.67", "Si 0.86 -3.12 -2.44", "Si 1.38 3.25 2.04", "Si -2.55 -3.07 -0.91", "Si -1.93 1.02 3.52", "Si 3.12 -2.32 1.46"]}, "in_the_perfect_crystal": {"nearest_atoms": "4 Si at 2.28 Å", "ang_off_its_site": 0.01, "host_atoms_that_moved_over_0.3_bonds": 0, "Lowdin_charge_e": 0.78, "moment_added_to_the_cell_muB": 0.0, "charge_correction_eV": 0.07, "atoms": ["Cu 0.00 0.00 0.00", "Si -0.09 2.28 -0.15", "Si 1.20 -0.68 -1.82", "Si 1.04 -0.90 1.82", "Si -2.18 -0.68 0.14", "Si 1.13 -3.05 -1.88", "Si 3.26 -0.05 1.88", "Si -2.20 -3.05 0.05", "Si 2.15 3.09 -0.05", "Si -1.11 3.09 1.84", "Si -3.29 0.02 -1.84", "Si 0.00 -0.05 3.78", "Si 0.04 0.02 -3.78", "Si 1.13 -3.21 1.98", "Si 3.40 0.00 -1.97", "Si -3.41 0.00 1.98", "Si -1.14 3.21 -1.98"]}}, "run_times": ["r²SCAN relaxation of the host alone in the dipole's cell, with a search for lower electronic states, in our DFT code (576 atoms): 293 s on 32 vCPUs (AMD EPYC).", "a search of a defect's sites and shapes, with the learned potential PET-MAD, 2 runs (576 atoms): 173 to 312 s each on 16 vCPUs (AMD EPYC, Intel Xeon).", "r²SCAN relaxation of the defect in the dipole's cell, with a search for lower electronic states, in our DFT code, 14 runs (576 atoms): 46 to 101 s each on one H100.", "relaxations with a learned potential, and not DFT, 10 runs (576 atoms): 3 to 15 s each on one shared H100.", "HSE06 single point of the defect in the dipole's cell, with a search for lower electronic states, in our DFT code, 3 runs (576 atoms): 62 to 65 s each on one H100.", "HSE06 single point of the host alone in the dipole's cell, with a search for lower electronic states, in our DFT code (576 atoms): 46 s on one H100.", "r²SCAN relaxation of carriers that the clean core traps, in the dipole's cell, with a search for lower electronic states, in our DFT code, 2 runs (576 atoms): 335 to 360 s each on 32 vCPUs (AMD EPYC).", "dielectric-dependent r²SCAN hybrid single point of the defect in the dipole's cell, with a search for lower electronic states, in our DFT code (576 atoms): 72 s on one H100.", "dielectric-dependent r²SCAN hybrid single point of the host alone in the dipole's cell, with a search for lower electronic states, in our DFT code (576 atoms): 57 s on one H200.", "r²SCAN relaxation of the host alone in the perfect supercell, with a search for lower electronic states, in our DFT code (576 atoms): 321 s on 32 vCPUs (AMD EPYC).", "r²SCAN relaxation of the defect in the perfect supercell, with a search for lower electronic states, in our DFT code, 8 runs (576 atoms): 46 to 87 s each on one H100.", "HSE06 single point of the defect in the perfect supercell, with a search for lower electronic states, in our DFT code, 5 runs (576 atoms): 63 to 137 s each on one H100.", "HSE06 single point of the host alone in the perfect supercell, with a search for lower electronic states, in our DFT code (576 atoms): 47 s on one H100.", "dielectric-dependent r²SCAN hybrid single point of the defect in the perfect supercell, with a search for lower electronic states, in our DFT code (576 atoms): 117 s on one H100.", "dielectric-dependent r²SCAN hybrid single point of the host alone in the perfect supercell, with a search for lower electronic states, in our DFT code (576 atoms): 56 s on one H200."]}